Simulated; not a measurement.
{"formula": "Ba2NiTe3O12", "space_group": "R-3m", "property": "lattice thermal conductivity", "of": {"temperature_K": 300}, "method": {"name": "harmonic phonons by finite displacements in r²SCAN+U", "program": "Our DFT code for the forces and phonopy 4.13 for the interpolation, with our own scripts for the force constants and sums", "known_error": "In our tests of r²SCAN, 11 of 136 crystals with a measured structure had an imaginary mode, and in 7 crystals whose lowest mode was at 20i to 73i cm⁻¹, VASP's lay within 9 cm⁻¹ of it."}, "notes": ["Its magnetic state has less symmetry than its space group, as has any distortion that comes with it, which can split modes, and where it makes two kinds of one named point, the softer is listed.", "Wavevectors q are in the reciprocal axes of the conventional cell.", "The values leave out spin–orbit coupling.", "The remaining notes are on the crystal's structure and ground state.", "In our tests on oxides of divalent Mn or Ni, the gap in r²SCAN with a U was mostly too narrow, by up to 1.8 eV.", "r²SCAN+U can choose the wrong magnetic order, or give one to a crystal that really has none."], "caution": "Some of these results are doubtful; see the notes after them.", "values": {"conductivity_W_per_m_K": null}, "structure": {"cell": {"a": 7.278, "c": 16.966}, "sites": [["Ba", "6c", 0, 0, 0.356], ["Ni", "3a", 0, 0, 0], ["Te", "9d", 0.5, 0, 0.5], ["O", "18h", 0.1315, 0.8685, 0.1904], ["O", "18h", 0.1406, 0.8594, 0.9409]], "relaxed_in": "r²SCAN+U (U = 2.4 eV on Ni)", "starting_structure": "a calculated one from the Alexandria database"}, "ground_state": {"method": "r²SCAN+U", "program": "our DFT code", "energy_above_hull_meV_per_atom": 52, "magnetic_order": "antiferromagnetic", "kind_of_order_is_decided_in_this_method": false}, "notes_on_the_results": {"notes": ["No conductivity was calculated, since the Boltzmann equation needs every phonon to be real.", "There are imaginary modes at 6 of the 6 wavevectors that were calculated. The lowest calculated mode is 99i cm⁻¹ at q = (0, 1/2, 1). It has 85% of its kinetic energy on O and 12% on Te. O moves furthest. So the crystal would distort at 0 K, unless zero-point motion prevents it. Heat can make such a structure stable, which harmonic phonons can't show.", "The remaining notes are on the crystal's structure and ground state.", "The magnetic order is undecided, since the lowest states are too close to rank with confidence. The spins lie 7.0 Å or more apart and hardly couple, so they would be paramagnetic at all but the lowest temperatures.", "The gap depends on the order: in r²SCAN+U and on the same k-points, another state, with a net moment of 2.0 μB per formula unit, has a gap that is 0.10 eV narrower."]}, "run_times": {"this_property": ["Our DFT code, r²SCAN+U single point, 148 runs (spin-polarised): from 33 s (36 atoms, 64 k-points) to 1.8 min (72 atoms, 32 k-points) on 16 vCPUs (AMD EPYC), summing to 3.1 h.", "Our DFT code, PBEsol+U single point, 2 runs (36 atoms, spin-polarised): 13 s (24 k-points) and 21 s (75 k-points) on 16 vCPUs (AMD EPYC).", "Our DFT code, PBEsol+U relaxation (36 atoms, 24 k-points, spin-polarised, 7 steps): 21 s on 16 vCPUs (AMD EPYC).", "Our DFT code, PBEsol+U single point with band energies, 2 runs (36 atoms, 75 k-points, spin-polarised): 20 s (bands at 5 k-points) and 44 s (bands at 54 k-points) on 16 vCPUs (AMD EPYC).", "Our DFT code, PBEsol+U DFPT permittivity and Born charges with their ground state (36 atoms, 50 k-points, further k-points of its own for the field's response, spin-polarised): 3.0 min on 16 vCPUs (AMD EPYC).", "phonopy, phonon spectrum and thermal properties from given force constants (18 atoms): 6 s on 4 vCPUs (AMD EPYC).", "phonopy, phonon density of states from given force constants (18 atoms): 3 s on 4 vCPUs (AMD EPYC).", "Together these used 51 vCPU-hours."]}}